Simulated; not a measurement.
{"step": "CH3C(C)CHC(C)CH3* → CH3C(C)CH* + CH3CC*", "covered_by": "N*, 4 in the cell, or 3.9 a nm²", "face": "Ru(0001)", "about": "Part of a network of reactions for the thermal atomic layer deposition of Ru on itself. The slab was cut from the crystal at rev-vdW-DF2's lattice (a = 2.711, c = 4.276 Å), and is 6.4 Å thick, with its lowest 50% of atoms held. In rev-vdW-DF2's tests of this slab with Cl, CO and an adatom, a finer k-mesh than the energies' moved an energy of adsorption by up to 0.01 eV (0.5%), a wider cell (where the site was the same) by 0.01 eV (0.6%), and more held layers by 0.07 eV (3.3%), where the percentages are of those energies' mean size.", "method": "Plane-wave PAW DFT in our DFT code. rev-vdW-DF2 made the structures and vibrations, from starts that learned potentials proposed, and r²SCAN+rVV10, optB88-vdW and RPBE are single points on those structures. optB88-vdW is close kin to rev-vdW-DF2, so their agreement shows little. RPBE has no dispersion, so it binds large fragments too weakly, to the slab and to each other. A star marks what is adsorbed. Energies are electronic, with no zero-point energy unless they say so. PET-MAD ran with D3 dispersion. The slab is Ru64, with its lowest 32 atoms held, in a cell of 1.02 nm² by 25 Å, with a dipole correction. Its k-mesh is 2×2 shifted for structures and 3×3 shifted for energies, which are extrapolated from a Gaussian smearing of 0.2 eV. Each energy had a search for lower electronic states. rev-vdW-DF2's also tested for a magnet, and the other methods have spin only where it found one. In a bond or a structure the slab's atoms are marked (s) and the layer's (l), and z is from the slab's highest atom under the layer alone. Atoms count as bonded within 1.22 times the sum of their covalent radii plus 0.1 Å, and hollows of different stacking aren't told apart. Wavenumbers are with the slab held still, so by the reduced mass the stretch of a bond to one of its atoms is too low, by up to about half where that atom is much the lighter. The layer is held still too, so the stretch of a heavy atom's bond to one of its light atoms can be several times too low. The layer's copies are spectators, and whatever the equation names is added to them. Every structure has that same count, which stay whole on the slab but are arranged anew, and its energy is taken against the layer alone, as its own search arranged it, which needn't be the lowest way. What is added can squeeze the spectators into the rest of a small cell, which can cost more than on a wide face at this coverage. Only a metal atom that is added, bare or in a complex, may bond to spectators, and not if one of its ligands is their like. Any other bond to one counts as another species, and so as another step. Whether such a layer would form, or last at a process's temperature, isn't tested here. Each reactant and product is at its lowest found, in a cell of its own with the whole layer.", "the_layer_alone_in_rev-vdW-DF2": {"copies_by_their_bonds": {"N to 3 Ru": 4}}, "search": "The learned potential PET-MAD began 18 scans and 40 guesses with the bonds half made, tried tops in 64 further arrangements of the spectators, and refined the lowest. DFT tried 3 of its lowest paths, and a lower one may exist. Moves between sites, of the spectators too, are taken to be faster than the step.", "known_errors": ["Against 15 barriers of small molecules on Ru, Rh, Ir and NiAl, derived from measurements (three are those of functionals that match molecular beams, one of them RPBE), the mean absolute error was 0.41 eV (46% of the mean size) in rev-vdW-DF2, 0.50 (55%) in r²SCAN+rVV10, 0.35 (39%) in optB88-vdW and 0.16 (18%) in RPBE. On average rev-vdW-DF2 put the 7 from the gas 0.56 eV (77%) too low, the 5 splittings on the surface 0.29 eV (31%) too low and the 3 recombinations 0.28 eV (22%) too high. In rev-vdW-DF2, 29 differences between them of over 0.2 eV (0.87 on average) were 58% off, and 86% had the right sign. So rev-vdW-DF2 missed our pass mark (0.2 eV and 25%, with differences under 50% off and 85% right in sign). RPBE met it. Trends between faces are barely tested. No measured case had a halogen, a precursor or a large ligand, or was on Mo or a silicide.", "That check is of clean faces. Among spectators only two values were checked, water's binding among O on Ru and CO's barrier to burning among O on Rh (with 0.44 of a layer, against the measured 0.5), and the mean absolute error was 0.18 eV (20% of the mean size) in rev-vdW-DF2, 0.33 (37%) in r²SCAN+rVV10, 0.18 (21%) in optB88-vdW and 0.27 (30%) in RPBE. These are too few for a pass.", "A lower arrangement may exist. A fragment that is no step's reactant has seldom had such a start.", "Of 161 random states and tops on covered faces, a search twice as long from another seed found one lower by over 0.1 eV for 29 (18%), by 1.12 eV at most, and only a higher one for 25. It found one for 1 of the 2 that had none.", "In 14 random cases with no spin in the narrower cells, VASP's r²SCAN+rVV10 gave the saddles' heights over their two ends within 0.008 eV of this program's on average (1.0% of their mean size), and 0.04 eV at worst."], "outcome": "The top is a saddle that was converged on DFT's forces, with a negative curvature along its mode. DFT relaxations from its two sides gave the structures before and after it. Those could stop at 0.05 eV/Å, so either may be a shelf and no true minimum.", "top_above_the_reactants_eV": {"covered": {"rev-vdW-DF2": 1.49, "r²SCAN+rVV10": 1.55, "optB88-vdW": 1.57, "RPBE": 1.47, "range": "0.10 eV, 7% of their mean size (0.08 eV without RPBE)"}, "clean": {"rev-vdW-DF2": 1.47, "r²SCAN+rVV10": 1.51, "optB88-vdW": 1.55, "RPBE": 1.47}}, "top_above_the_products_eV": {"covered": {"rev-vdW-DF2": 0.69, "r²SCAN+rVV10": 0.78, "optB88-vdW": 0.72, "RPBE": 0.76, "range": "0.09 eV, 12% of their mean size (0.09 eV without RPBE)"}, "clean": {"rev-vdW-DF2": 0.98, "r²SCAN+rVV10": 1.08, "optB88-vdW": 0.98, "RPBE": 1.06}}, "reaction_energy_eV": {"covered": {"rev-vdW-DF2": 0.8, "r²SCAN+rVV10": 0.77, "optB88-vdW": 0.85, "RPBE": 0.71, "range": "0.14 eV, 18% of their mean size (0.08 eV without RPBE)", "signs": "agree"}, "clean": {"rev-vdW-DF2": 0.49, "r²SCAN+rVV10": 0.43, "optB88-vdW": 0.57, "RPBE": 0.4}}, "rise_of_the_top_from_the_clean_face_eV": {"rev-vdW-DF2": 1.0, "r²SCAN+rVV10": 1.14, "optB88-vdW": 1.01, "RPBE": 1.05, "range": "0.14 eV, 13% of their mean size (0.14 eV without RPBE)", "signs": "agree"}, "rates": {"about": "By transition-state theory, at kT/h over the highest in free energy of the top and the two sides, with no tunnelling, diffusion or count of equivalent paths. Where two fragments meet, a constant is per site, and is to be multiplied by both coverages. The adsorbate's atoms vibrate harmonically on a rigid slab, with imaginary modes and those under 50 cm⁻¹ raised to that, which understates the entropy of what is loosely bound. They leave out the layer's own vibrations and the entropy of its arrangements.", "°C": [200, 300, 400], "forward": {"rev-vdW-DF2_zero_point_change_to_the_top_eV": -0.11, "rev-vdW-DF2_prefactor_over_the_top_at_300_°C_per_s": "1.7e+13", "log10_rate_constant_per_s": {"rev-vdW-DF2": [-1.6, 1.1, 3.0], "r²SCAN+rVV10": [-2.2, 0.6, 2.5], "optB88-vdW": [-2.4, 0.4, 2.4], "RPBE": [-1.3, 1.3, 3.1], "range": [1.1, 0.9, 0.7], "range_without_RPBE": [0.8, 0.7, 0.6]}}, "backward": {"rev-vdW-DF2_zero_point_change_to_the_top_eV": -0.01, "rev-vdW-DF2_prefactor_over_the_top_at_300_°C_per_s": "3.2e+12", "log10_rate_constant_per_s": {"rev-vdW-DF2": [5.3, 6.5, 7.4], "r²SCAN+rVV10": [4.4, 5.8, 6.8], "optB88-vdW": [5.0, 6.3, 7.2], "RPBE": [4.6, 6.0, 7.0], "range": [0.9, 0.7, 0.6], "range_without_RPBE": [0.9, 0.7, 0.6]}}}, "in_rev-vdW-DF2": {"apart": {"CH3C(C)CHC(C)CH3*": "C to 3 Ru (×2); C to 1 Ru (×2)", "CH3C(C)CH*": "C to 3 Ru; C to 1 Ru; C to 2 Ru", "CH3CC*": "C to 3 Ru; C to 2 Ru"}, "along_the_path": {"before": {"eV_against_the_top_on_the_structures_mesh": -1.42, "parting_C2–C7_Å": 1.44, "bonded": "C to 3 Ru (×2); C to 1 Ru (×2)"}, "top": {"eV_against_the_top_on_the_structures_mesh": 0.0, "parting_C2–C7_Å": 2.1, "bonded": "C to 3 Ru (×2); C to 1 Ru (×2); C to 2 Ru"}, "after": {"eV_against_the_top_on_the_structures_mesh": -0.52, "parting_C2–C7_Å": 3.03, "bonded": "C to 3 Ru (×3); C to 2 Ru; C to 1 Ru"}}, "at_the_top": {"bonds_to_the_slab_Å": {"C1–Ru(s)": [2.0, 2.0, 2.22], "C2–Ru(s)": [2.05], "C7–Ru(s)": [2.16, 2.2], "C9–Ru(s)": [2.18], "C10–Ru(s)": [2.0, 2.02, 2.09]}, "own_bonds_Å": {"C1–C2": 1.36, "C2–C3": 1.48, "C7–C9": 1.46, "C9–C10": 1.44, "C9–C11": 1.5}, "bader_charge_e": -1.05, "bader_charges_e": {"C1": -0.4, "C2": -0.17, "C3": 0.06, "C7": -0.32, "C9": -0.04, "C10": -0.47, "C11": 0.03}, "work_function_eV": {"the_layer_alone": 5.59, "with_it": 4.52}, "wavenumbers_cm-1": "381i 112 125 131 143 165 168 289 296 331 367 387 467 486 549 560 570 617 821 875 909 949 967 1004 1026 1063 1190 1293 1339 1352 1405 1411 1418 1423 1473 2917 2925 2928 2984 2992 3024 3024", "to_the_nearest_spectators_Å": ["H13–N(l) 3.23", "H12–N(l) 3.52", "H5–N(l) 3.66"], "structure_Å": "C1 0.00 0.00 1.35; C2 0.85 -0.80 2.04; C3 0.93 -1.53 3.33; H4 0.08 -2.23 3.39; H5 1.85 -2.12 3.40; H6 0.86 -0.84 4.18; C7 2.71 0.11 1.69; H8 3.44 -0.46 2.29; C9 2.51 1.50 2.09; C10 1.59 2.24 1.28; C11 3.30 2.10 3.23; H12 4.29 1.64 3.31; H13 3.42 3.18 3.08; H14 2.75 1.94 4.17; Ru(s) -1.13 -0.87 -0.04; Ru(s) 1.61 -0.92 0.14; Ru(s) 0.17 1.50 0.04; Ru(s) 3.02 1.46 -0.02; Ru(s) 1.58 3.78 0.01; N(l) 5.49 4.69 1.11; N(l) 7.00 2.07 1.11; N(l) 3.10 -4.69 1.11"}}, "run_times": ["a search for a fragment's layers with the learned potential PET-MAD (84 atoms): 798 s on 16 vCPUs (AMD EPYC).", "anneals by molecular dynamics, and relaxations with a learned potential, and not DFT (68 atoms): 113 s on one shared H100.", "relaxations with a learned potential, and not DFT (68 atoms): 1 s on one shared H100.", "rev-vdW-DF2 relaxation of a slab in our DFT code, 5 runs (68 atoms): 31 to 75 s each on 16 vCPUs (AMD EPYC, Intel Xeon).", "rev-vdW-DF2 single point on a slab in our DFT code, with a search for lower electronic states, 4 runs (68 to 82 atoms): 24 to 377 s each on 16 vCPUs (AMD EPYC, Intel Xeon).", "a search for a fragment's poses with the learned potential PET-MAD (78 atoms): 294 s on 16 vCPUs (AMD EPYC).", "a search for a step's saddles with the learned potential PET-MAD, 2 runs (78 to 82 atoms): 425 to 1,322 s each on 16 vCPUs (AMD EPYC).", "a search for a fragment's poses among spectators with the learned potential PET-MAD (82 atoms): 172 s on 16 vCPUs (AMD EPYC).", "rev-vdW-DF2 search for a saddle and its ends in our DFT code, with the learned potential PET-MAD choosing the steps (82 atoms): 988 s on 16 vCPUs (AMD EPYC).", "r²SCAN+rVV10 single point on a slab in our DFT code, with a search for lower electronic states, 2 runs (68 to 82 atoms): 135 to 194 s each on 16 vCPUs (AMD EPYC).", "optB88-vdW single point on a slab in our DFT code, with a search for lower electronic states, 2 runs (68 to 82 atoms): 68 to 167 s each on 16 vCPUs (AMD EPYC, Intel Xeon).", "RPBE single point on a slab in our DFT code, with a search for lower electronic states, 2 runs (68 to 82 atoms): 43 to 46 s each on 16 vCPUs (AMD EPYC).", "rev-vdW-DF2 force constants of an adsorbate by finite differences in our DFT code, 3 runs (82 atoms): 536 to 1,438 s each on 16 vCPUs (AMD EPYC, Intel Xeon)."]}